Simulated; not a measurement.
{"formula": "IrVTe4", "space_group": "Cm", "property": "orbital make-up of the electronic states", "method": {"name": "r²SCAN+rVV10, with Löwdin's projections of the states", "program": "our DFT code", "known_error": "In our tests on 61 crystals, our DFT code and VASP agreed within 0.05 eV on a centre and 1 point on a share nine times in ten, but another choice of orbitals often changes a share by 10 to 60% of itself, and typically moves a centre by 0.1 eV, or by 0.3 for an early metal's d and 0.7 for a metal's p."}, "notes": ["Our DFT code projects the states on free atoms' orbitals, made orthogonal by Löwdin's method, and our own script averages over energy, so counts and shares are approximate.", "A shell's centre is the mean energy of the middle 80% of its filled states, over all its element's atoms, and its marks are the means around their 10% and 90% points. Its count includes its share of the bonds, so a formally empty shell has one too.", "Energies are from the Fermi level, and states are counted down to −12 eV, or −17 for V 3d, Te 5s and Te 5p. A shell may have gaps between its marks, so its centre is a mean and needn't be a level. Weight in a distant band can pull a mark far out, and the centre too.", "Densities of states are of both spins, and are converged to about 5%, except beside narrow peaks and in dips. Those at the Fermi level are averaged over about 0.1 eV, so beside a steep edge they take in its tail.", "The rest of the states lies in shells that aren't named, such as most elements' outer s, or in no orbital, as between the atoms. Most metals' empty p shells aren't projected on, so their neighbours' counts and shares take in part of that weight.", "These states are calculated without spin–orbit coupling, which would split Ir 5d and Te 5p.", "The remaining notes are on the crystal's structure and ground state.", "r²SCAN+rVV10 can give a metal moments that are too large, or that the real one lacks, and can choose the wrong order."], "values": {"filled_shells": {"Ir 5d": {"electrons_per_atom": 8.1, "centre_eV": -3.14, "lower_mark_eV": -5.4, "upper_mark_eV": -1.1}, "V 3d": {"electrons_per_atom": 3.9, "centre_eV": -1.56, "lower_mark_eV": -4.5, "upper_mark_eV": -0.2}, "Te 5s": {"electrons_per_atom": 1.9, "centre_eV": -11.45, "lower_mark_eV": -12.6, "upper_mark_eV": -7.5}, "Te 5p": {"electrons_per_atom": 4.2, "centre_eV": -3.14, "lower_mark_eV": -5.5, "upper_mark_eV": -0.8}}, "states_at_the_fermi_level_per_eV_per_atom": 0.49, "mean_states_per_eV_per_atom_in_ranges_from_the_fermi_level": {"−1.5 to 0 eV": 0.82, "−0.3 to 0 eV": 0.69, "0 to 0.3 eV": 0.36, "0 to 1.5 eV": 0.42}, "shares_at_the_fermi_level_percent": {"Te 5p": 47, "V 3d": 40, "Ir 5d": 9, "Te 5s": 1, "the rest": 3}, "states_at_the_fermi_level_per_eV_per_atom_of_its_element": {"Ir 5d": 0.25, "V 3d": 1.16, "Te 5s": 0.009, "Te 5p": 0.34}}, "structure": {"cell": {"a": 13.589, "b": 3.854, "c": 6.26, "beta": 112.44}, "sites": [["Ir", "2a", 0, 0, 0], ["V", "2a", 0.4869, 0, 0.5936], ["Te", "2a", 0.0985, 0, 0.4654], ["Te", "2a", 0.3926, 0, 0.111], ["Te", "2a", 0.6373, 0, 0.9942], ["Te", "2a", 0.8488, 0, 0.5805]], "relaxed_in": "r²SCAN+rVV10", "starting_structure": "a calculated one from the Alexandria database"}, "ground_state": {"method": "r²SCAN+rVV10", "program": "our DFT code", "energy_above_hull_meV_per_atom": 64, "magnetic_order": "antiferromagnetic"}, "notes_on_the_results": {"notes": ["Within 1.5 eV of the Fermi level the density of states, per eV and atom and averaged over about 0.1 eV, is highest (1.12) at −1.10 eV. Within 1.5 eV of the Fermi level it is lowest (0.054) at +0.75 eV.", "The remaining notes are on the crystal's structure and ground state.", "Another structure of this formula, one built by analogy with a form of TaIrTe₄, in space group Pmn2_1, lies 16 meV per atom below the crystal."]}, "run_times": {"this_property": ["Our DFT code, r²SCAN+rVV10 single point with density of states (12 atoms, 162 k-points, 1,122-point k-mesh for the density of states, spin-polarised): 2.1 min on 16 vCPUs (AMD EPYC)."]}}